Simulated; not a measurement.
{"subject": "Diffusion of one Pt adatom on Pt(111) with a quarter monolayer of N", "series": ["Adatoms on Pt(111) with a quarter monolayer of N, in which the adatom changes", "Pt adatoms on Pt(111), with a quarter monolayer of an adsorbate, in which the adsorbate changes"], "substrate": "The cell has Pt₆₄N₄ and one adatom, in 11.10 × 11.10 Å at 60°, and is 23.6 Å high. It was cut from the fcc crystal (a = 3.926 Å in r²SCAN+rVV10), with close-packed rows along x, and its lowest 32 atoms are held. The added element's arrangement is a chosen model, p(2×2) and begun in the fcc hollows, and wasn't compared with others, such as mixed, clustered or misfitted ones. The clean slab was relaxed in each semilocal method, also from one random shake, which found nothing lower by over 0.02 eV. No other reconstruction was tried, whatever the real face does.", "method": {"r²SCAN+rVV10": "Plane-wave PAW in the DFT code, with a cutoff of 570 eV (the middle of a smooth one), 3 × 3 k-points centred on Γ, Gaussian smearing of 0.15 eV extrapolated to zero, and a dipole correction. Sites and saddles were run without spin, unless a test of each found a lower magnetic state. Each site and saddle is converged to 0.03 eV/Å on DFT's own forces, and each saddle's DFT curvature along its path is negative or nearly zero, unless a doubt says otherwise. Forces had an SCF tolerance of 1e-6 eV an atom, which is looser than the default. Each energy had the default, and the program's search for lower electronic states.", "PBEsol": "Converged in the same way at its own lattice constant (-0.2%), with a cutoff of 510 eV. Its points began at r²SCAN+rVV10's, and it had no search of its own for other sites or paths.", "RPBE": "Converged in the same way at its own lattice constant (+1.7%), with a cutoff of 510 eV. Its points began at r²SCAN+rVV10's, and it had no search of its own for other sites or paths.", "search": "The learned potential PET-MAD-S v1.6.0, corrected to this case's 18 r²SCAN+rVV10 points, proposed the structures. From 11 unlike places it found 5 sites and traced 9 paths between sites. Exchange with the surface's atoms isn't covered. Every energy here is DFT's, but which sites a saddle joins, and the stability of each point in other directions, rest on that corrected potential.", "left_out": "The energies have no zero-point or thermal part, and no spin–orbit coupling. The cell is neutral, and the surface has no defects but those named."}, "known_errors": ["No measurement on a strained, capped, alloyed or partly covered metal was compared. Against 87 measured barriers on flat faces, mostly of metals, r²SCAN+rVV10's median error is 26% (0.08 eV), more often too high than too low, which misses our mark of 20%. Between cases that share an adatom or a substrate and differ by over 0.1 eV, it has the right order in 169 of 186 pairs, with a mean error of 47% of the mean difference. The measurements have errors too, and those of different laboratories sometimes differ severalfold. On the 67 that all three have, the median errors are 25% in r²SCAN+rVV10, 26% in PBEsol and 19% in RPBE.", "Against 26 measured adsorption energies of metal atoms, nearly all on metals, r²SCAN+rVV10's median error is 26% (0.53 eV; always guessing the measured median gives 15%), and it binds too strongly in 21. That misses our mark of 10%.", "A harder search from other starts, begun on another potential, was made for 24 random cases of this sort. It changed none of 31 barriers by over 0.03 eV, and 2 more had a value in only one of the searches. Rearranged structures are only met by chance, and it met one over 0.1 eV below the usual search's lowest in 1 of those cases. In one its lowest site was 1.6 eV (20%) higher.", "In 15 random cases on flat metals, two more layers with a finer k-mesh and more vacuum changed barriers by a mean of 0.01 eV (2% of their mean size) and at most 0.03 eV, and adsorption energies by a mean of 0.04 eV (1% or less of their mean size) and at most 0.14 eV. In 1 case the larger cell gave no barrier. In one more the two cells' lowest sites were unlike structures, 2.8 eV apart.", "In 11 random cases on flat metals, a wider cell changed barriers by a mean of 0.01 eV (3% of their mean size) and at most 0.07 eV, and adsorption energies by a mean of 0.04 eV (1% of their mean size) and at most 0.11 eV. In one more the two cells' lowest sites were unlike structures, 1.1 eV apart."], "meanings": "An adsorption energy is from the clean slab and the free atom, and is negative where the atom binds. A barrier for hopping is the highest saddle on the lowest route that was found from the adatom's lowest site to a copy of it, less that site's energy. A structure counts as rearranged, and not as a site, if an atom of the slab has left its place, or if the adatom lies over 2 Å below where it would touch the slab from above (by covalent radii). The capping N isn't counted in that height, so a site may lie between the caps or under them. At a site the N may have moved to the next hollow, but not off the slab.", "doubts": ["Some of these results are doubtful; see the notes after them."], "energies_eV": {"barrier for hopping, in the easiest direction": {"r²SCAN+rVV10": 0.388, "PBEsol": 0.475, "RPBE": 0.279}, "adsorption energy": {"r²SCAN+rVV10": -4.086, "PBEsol": -4.325, "RPBE": -3.145}}, "agreement_between_methods": ["The barrier for hopping spans 0.196 eV among these 3 methods, or 51% of their mean size.", "The adsorption energy spans 1.180 eV among these 3 methods, or 31% of their mean size.", "They agree on the sign of each energy that more than one of them gives."], "rates_per_second": {"about": "At 25, 100, 250 and 400 °C, for crossing one copy of that saddle from the site that its barrier counts from, by transition-state theory with no tunnelling or recrossing. Every method takes r²SCAN+rVV10's prefactors, which treat the adatom alone, on a held slab, as a quantum harmonic oscillator. The prefactors haven't been checked against measurements, and an error of 0.1 eV in a barrier changes a rate 49-fold at 25 °C and 5.6-fold at 400 °C.", "hopping, in the easiest direction": {"prefactor": "3.2e12, 3.2e12, 3.2e12, 3.2e12 (from vibrations of 1.9, 3.5 and 5.2 THz at the site, and 1.8 and 5.9 THz across the saddle)", "r²SCAN+rVV10": "9.0e5, 1.9e7, 5.9e8, 4.0e9", "PBEsol": "3.0e4, 1.2e6, 8.6e7, 9.0e8", "RPBE": "6.2e7, 5.5e8, 6.6e9, 2.6e10", "fastest_over_slowest": "2.1e3, 4.4e2, 77, 29"}}, "routes_in_r²SCAN+rVV10": {"barrier for hopping, in the easiest direction": "Routes of this height span the whole plane. On the corrected potential one of them has 11 moves, of 0.5, 2.5, 0.5, 0.4, 0.4, 0.5, 0.8, 0.8, 0.5, 0.4 and 0.4 Å, and advances by (2.8, 4.8) Å."}, "sites_and_saddles_in_r²SCAN+rVV10": {"lowest site": {"nearest_neighbours_A": "1 N at 1.88, 1 Pt at 2.57, 1 Pt at 2.67, 1 Pt at 2.76", "height_over_the_clean_slab's_outermost_atom_A": 0.91, "most_displaced_atom_of_the_slab": "N, by 0.84 Å", "adatom's_Bader_charge_e": 0.29, "adatom's_Hirshfeld_moment_muB": 0.0, "change_in_the_work_function_eV": -0.47, "atoms_around_the_adatom_A": "Pt 0.00 0.00 0.00; N 0.98 -1.52 -0.53; Pt -1.32 -0.36 -2.17; Pt 1.73 -0.41 -1.99; Pt 0.25 2.02 -1.87; N -1.21 2.87 -0.88; Pt 0.18 -2.72 -1.88; Pt -2.64 2.06 -1.94; Pt 2.97 2.02 -1.95"}, "saddle of the hop": {"energy_over_the_lowest_site_eV": 0.388, "place": "0.6 Å from the site atop an atom", "nearest_neighbours_A": "1 N at 1.85, 1 Pt at 2.62", "height_over_the_clean_slab's_outermost_atom_A": 1.44, "most_displaced_atom_of_the_slab": "Pt, by 0.11 Å", "adatom's_Bader_charge_e": 0.26, "adatom's_Hirshfeld_moment_muB": 0.0, "change_in_the_work_function_eV": -0.71, "adatom's_rough_share_of_the_motion_along_the_path": 0.96, "atoms_around_the_adatom_A": "Pt 0.00 0.00 0.00; N -0.01 -1.06 -1.51; Pt -0.01 0.70 -2.53; Pt 1.47 -1.90 -2.49; Pt -1.48 -1.89 -2.49; Pt 2.76 0.57 -2.63; Pt -2.77 0.57 -2.63; Pt 1.36 3.00 -2.47; Pt -1.37 3.00 -2.47"}}, "clean_surface": {"work_function_eV": {"r²SCAN+rVV10": 5.94, "PBEsol": 5.87, "RPBE": 5.65}, "top_layer's_d_band_centre_from_the_Fermi_level_eV": {"r²SCAN+rVV10": {"Pt": -2.73}}}, "free_atom": {"moment_muB": {"r²SCAN+rVV10": 2.0, "PBEsol": 2.0, "RPBE": 2.0}, "has_fractional_occupations_in": ["PBEsol"]}, "notes_on_the_results": {"doubts": ["For the lowest site, saddle of the hop and clean slab, the program warned in r²SCAN+rVV10 that it couldn't rule out a lower magnetic state."]}, "run_times": ["r²SCAN+rVV10 relaxation of a bulk metal in the DFT code (1 atoms): 10 s on 8 vCPUs (AMD EPYC).", "r²SCAN+rVV10 relaxation of a clean slab (68 atoms): 1,307 s on 16 vCPUs (AMD EPYC).", "search for sites and paths on the learned potential PET-MAD-S v1.6.0 (69 atoms): 168 s on 8 vCPUs (Intel Xeon).", "r²SCAN+rVV10 single points that steer the search in the DFT code, 7 runs (69 atoms): 86 to 749 s each on 16 vCPUs (AMD EPYC, AMD EPYC 9755, Intel Xeon, Intel Xeon 6975P-C).", "search for sites and paths on the learned potential PET-MAD-S v1.6.0, corrected to the DFT points so far, 3 runs (69 atoms): 173 to 617 s each on 8 vCPUs (AMD EPYC).", "r²SCAN+rVV10 points that settle a minimum, and its search for lower states, in the DFT code (69 atoms): 1,518 s on 16 vCPUs (AMD EPYC).", "r²SCAN+rVV10 points that settle a saddle, and its search for lower states, in the DFT code (69 atoms): 1,470 s on 16 vCPUs (AMD EPYC).", "r²SCAN+rVV10 single point of a clean slab, with the search for lower states, in the DFT code (68 atoms): 3,372 s on 16 vCPUs (Intel Xeon).", "r²SCAN+rVV10 states of a free atom in the DFT code (1 atoms): 323 s on 8 vCPUs (AMD EPYC).", "r²SCAN+rVV10 single points for the adatom's vibrations in the DFT code, 2 runs (69 atoms): 369 to 449 s each on 16 vCPUs (AMD EPYC, Intel Xeon).", "PBEsol relaxation of a bulk metal in the DFT code (1 atoms): 7 s on 8 vCPUs (AMD EPYC).", "PBEsol relaxation of a clean slab, 2 runs (68 atoms): 58 to 460 s each on 16 vCPUs (AMD EPYC 9755, Intel Xeon).", "PBEsol single point of a clean slab, with the search for lower states, in the DFT code (68 atoms): 463 s on 16 vCPUs (Intel Xeon).", "PBEsol states of a free atom in the DFT code (1 atoms): 22 s on 8 vCPUs (AMD EPYC).", "PBEsol points that settle a minimum, and its search for lower states, in the DFT code (69 atoms): 1,133 s on 16 vCPUs (Intel Xeon).", "PBEsol points that settle a saddle, and its search for lower states, in the DFT code (69 atoms): 544 s on 16 vCPUs (Intel Xeon).", "RPBE relaxation of a bulk metal in the DFT code (1 atoms): 8 s on 8 vCPUs (AMD EPYC).", "RPBE relaxation of a clean slab, 2 runs (68 atoms): 71 to 804 s each on 16 vCPUs (AMD EPYC 9755, Intel Xeon Platinum 8488C).", "RPBE single point of a clean slab, with the search for lower states, in the DFT code (68 atoms): 430 s on 16 vCPUs (Intel Xeon).", "RPBE states of a free atom in the DFT code (1 atoms): 31 s on 8 vCPUs (AMD EPYC).", "RPBE points that settle a minimum, and its search for lower states, in the DFT code (69 atoms): 548 s on 16 vCPUs (Intel Xeon).", "RPBE points that settle a saddle, and its search for lower states, in the DFT code (69 atoms): 426 s on 16 vCPUs (AMD EPYC)."]}